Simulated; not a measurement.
{"step": "CHCCCH2CHC* → CCHCH2CC* + CH*", "face": "Ir(111)", "about": "Part of a network of reactions for the thermal atomic layer deposition of Ir on itself. The slab was cut from the crystal at rev-vdW-DF2's lattice (a = 3.859 Å), and is 11.1 Å thick, with its lowest 67% of atoms held. In rev-vdW-DF2's tests of this slab with Cl, CO and an adatom, a finer k-mesh than the energies' moved an energy of adsorption by up to 0.02 eV (1.0%), a wider cell (where the site was the same) by 0.05 eV (2.3%), and more held layers by 0.06 eV (2.9%), where the percentages are of those energies' mean size.", "method": "Plane-wave PAW DFT in our DFT code. rev-vdW-DF2 made the structures and vibrations, from starts that learned potentials proposed, and r²SCAN+rVV10, optB88-vdW and RPBE are single points on those structures. optB88-vdW is close kin to rev-vdW-DF2, so their agreement shows little, and RPBE has no dispersion, so it binds large fragments too weakly. A star marks what is adsorbed. Each fragment is alone in its cell on a clean face, where a film that grows is crowded and rough. Energies are electronic, with no zero-point energy unless they say so. The slab is Ir96, with its lowest 64 atoms held, in a cell of 1.03 nm² by 27.5 Å, with a dipole correction. Its k-mesh is 2×2 shifted for structures and 3×3 shifted for energies, which are extrapolated from a Gaussian smearing of 0.2 eV. Each energy had a search for lower electronic states. rev-vdW-DF2's also tested for a magnet, and the other methods have spin only where it found one. Wavenumbers are with the slab held still, so by the reduced mass the stretch of a bond to one of its atoms is too low, by up to about half where that atom is much the lighter. Reactants and products are each at their lowest found, and apart, from runs that aren't among those timed here. Atoms count as bonded within 1.22 times the sum of their covalent radii plus 0.1 Å, and hollows of different stacking aren't told apart.", "search": "The learned potential PET-MAD began 18 scans and 40 guesses with the bonds half made, and refined the lowest, which it also tried at 24 other places. Another learned potential climbed from 32 copies of the lowest tops. DFT tried 4 of the lowest paths, and a lower one may exist. Moves between sites and conformers are taken to be faster than the step. One calculator jumped between all these structures, which is the likely cause of any warning on its trajectory's energy.", "known_errors": ["Against 15 barriers of small molecules on Ru, Rh, Ir and NiAl, derived from measurements (three are those of functionals that match molecular beams, one of them RPBE), the mean absolute error was 0.41 eV (46% of the mean size) in rev-vdW-DF2, 0.50 (55%) in r²SCAN+rVV10, 0.35 (39%) in optB88-vdW and 0.16 (18%) in RPBE. On average rev-vdW-DF2 put the 7 from the gas 0.56 eV (77%) too low, the 5 splittings on the surface 0.29 eV (31%) too low and the 3 recombinations 0.28 eV (22%) too high. In rev-vdW-DF2, 29 differences between them of over 0.2 eV (0.87 on average) were 58% off, and 86% had the right sign. So rev-vdW-DF2 missed our pass mark (0.2 eV and 25%, with differences under 50% off and 85% right in sign). RPBE met it. Trends between faces are barely tested. No measured case had a halogen, a precursor or a large ligand, or was on Mo or a silicide.", "A random 162 steps were searched again on PET-MAD alone, about three times as hard and from another seed. In rev-vdW-DF2 its top was over 0.1 eV lower (about 14% of a typical barrier) in 24, and that much higher in 11. Only 10 of the lower ones were converged saddles that lead to the products, and those were at most 0.5 eV lower.", "As a test of the program alone, VASP made r²SCAN+rVV10 single points on the same structures for 1099 steps of smaller fragments without spin. Its barriers differed from our DFT code's by a mean 0.004 eV (0.6% of their mean size), and by at most 0.03."], "outcome": "The top is a saddle that was converged on DFT's forces, with a negative curvature along its mode. DFT relaxations from its two sides gave the structures before and after it. Those could stop at 0.05 eV/Å, so either may be a shelf and no true minimum.", "top_above_the_reactants_eV": {"rev-vdW-DF2": 1.23, "r²SCAN+rVV10": 1.27, "optB88-vdW": 1.25, "RPBE": 1.26, "range": "0.04 eV, 3% of their mean size (0.04 eV without RPBE)"}, "reaction_energy_eV": {"rev-vdW-DF2": -0.14, "r²SCAN+rVV10": -0.25, "optB88-vdW": -0.11, "RPBE": -0.14, "range": "0.14 eV, 88% of their mean size (0.14 eV without RPBE)", "signs": "agree"}, "rates": {"about": "By transition-state theory, at kT/h over the highest in free energy of the top and the two sides, with no tunnelling, diffusion or count of equivalent paths. Where two fragments meet, a constant is per site, and is to be multiplied by both coverages. The adsorbate's atoms vibrate harmonically on a rigid slab, with imaginary modes and those under 50 cm⁻¹ raised to that, which understates the entropy of what is loosely bound.", "°C": [200, 300, 400], "forward": {"rev-vdW-DF2_zero_point_change_to_the_top_eV": -0.08, "rev-vdW-DF2_prefactor_over_the_top_at_300_°C_per_s": "9.6e+12", "log10_rate_constant_per_s": {"rev-vdW-DF2": [0.6, 2.8, 4.4], "r²SCAN+rVV10": [0.2, 2.5, 4.1], "optB88-vdW": [0.5, 2.7, 4.3], "RPBE": [0.4, 2.6, 4.2], "range": [0.4, 0.3, 0.3], "range_without_RPBE": [0.4, 0.3, 0.3]}}, "backward": {"rev-vdW-DF2_zero_point_change_to_the_top_eV": -0.03, "rev-vdW-DF2_prefactor_over_the_top_at_300_°C_per_s": "5.3e+12", "log10_rate_constant_per_s": {"rev-vdW-DF2": [-1.6, 0.9, 2.7], "r²SCAN+rVV10": [-3.2, -0.4, 1.5], "optB88-vdW": [-1.5, 1.0, 2.8], "RPBE": [-1.9, 0.7, 2.5], "range": [1.7, 1.4, 1.3], "range_without_RPBE": [1.7, 1.4, 1.3]}}}, "in_rev-vdW-DF2": {"apart": {"CHCCCH2CHC*": "C to 3 Ir; C to 1 Ir; C to 2 Ir (×3)", "CH*": "C to 3 Ir", "CCHCH2CC*": "C to 3 Ir (×2); C to 2 Ir; C to 1 Ir"}, "along_the_path": {"before": {"eV_against_the_top_on_the_structures_mesh": -1.16, "parting_C8–C9_Å": 1.44, "bonded": "C to 3 Ir; C to 1 Ir; C to 2 Ir (×3)"}, "top": {"eV_against_the_top_on_the_structures_mesh": 0.0, "parting_C8–C9_Å": 2.01, "bonded": "C to 3 Ir (×2); C to 1 Ir; C to 2 Ir (×2)"}, "after": {"eV_against_the_top_on_the_structures_mesh": -1.17, "parting_C8–C9_Å": 3.01, "bonded": "C to 3 Ir (×3); C to 1 Ir; C to 2 Ir"}}, "at_the_top": {"bonds_to_the_slab_Å": {"C1–Ir(s)": [1.99, 2.05, 2.09], "C2–Ir(s)": [2.19], "C7–Ir(s)": [2.04, 2.24], "C8–Ir(s)": [2.0, 2.14], "C9–Ir(s)": [1.98, 2.04, 2.42]}, "own_bonds_Å": {"C1–C2": 1.43, "C2–C4": 1.53, "C4–C7": 1.5, "C7–C8": 1.41}, "bader_charge_e": -0.92, "bader_charges_e": {"C1": -0.38, "C2": -0.06, "C4": 0.08, "C7": -0.21, "C8": -0.24, "C9": -0.36}, "work_function_eV": {"clean": 5.75, "with_it": 4.86}, "d_band_centre_of_the_bonded_atoms_when_clean_eV": -2.13, "largest_move_of_a_slab_atom_Å": 0.19, "wavenumbers_cm-1": "605i 169 219 292 332 350 405 456 469 502 520 574 628 634 688 823 835 879 883 967 1147 1200 1236 1299 1338 1388 2912 2959 3032 3052", "structure_Å": "C1 0.00 0.00 1.30; C2 -0.03 1.16 2.14; H3 -0.98 1.34 2.67; C4 1.17 1.88 2.76; H5 1.80 1.18 3.33; H6 0.80 2.65 3.46; C7 2.03 2.54 1.71; C8 2.76 3.74 1.61; C9 1.64 5.41 1.49; H10 1.35 5.58 2.53; Ir(s) -1.47 -0.79 0.12; Ir(s) 1.35 -0.81 0.09; Ir(s) -0.17 1.63 0.01; Ir(s) 1.20 3.92 0.16; Ir(s) 2.70 1.55 0.05; Ir(s) 4.06 3.97 0.11; Ir(s) -0.08 6.32 0.06; Ir(s) 2.64 6.38 0.09"}}, "run_times": ["a search for a fragment's poses with the learned potential PET-MAD (106 atoms): 940 s on 16 vCPUs (AMD EPYC).", "a search for a step's saddles with the learned potential PET-MAD (106 atoms): 783 s on 16 vCPUs (AMD EPYC).", "rev-vdW-DF2 search for a saddle and its ends in our DFT code, with the learned potential PET-MAD choosing the steps, 2 runs (106 atoms): 709 to 1,564 s each on 16 vCPUs (AMD EPYC).", "rev-vdW-DF2 relaxation of a slab in our DFT code (96 atoms): 58 s on 16 vCPUs (AMD EPYC).", "rev-vdW-DF2 single point on a slab in our DFT code, with a search for lower electronic states, 3 runs (96 to 106 atoms): 30 to 1,648 s each on 16 vCPUs (AMD EPYC, Intel Xeon).", "r²SCAN+rVV10 single point on a slab in our DFT code, with a search for lower electronic states, 2 runs (96 to 106 atoms): 206 to 381 s each on 16 vCPUs (AMD EPYC).", "optB88-vdW single point on a slab in our DFT code, with a search for lower electronic states, 2 runs (96 to 106 atoms): 52 to 129 s each on 16 vCPUs (AMD EPYC).", "RPBE single point on a slab in our DFT code, with a search for lower electronic states, 2 runs (96 to 106 atoms): 39 to 88 s each on 16 vCPUs (AMD EPYC).", "searches for saddles and their ends with a learned potential, and not DFT (106 atoms): 25 s on one shared H100.", "rev-vdW-DF2 force constants of an adsorbate by finite differences in our DFT code, 2 runs (106 atoms): 775 to 812 s each on 16 vCPUs (AMD EPYC)."]}